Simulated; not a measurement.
{"formula": "BiB3S6", "space_group": "P1", "property": "relaxed structure and formation energy", "method": {"name": "r²SCAN", "program": "dft", "known_error": "On compounds other than oxides and halides in our tests, it missed measured formation enthalpies by 0.06 eV per atom and volumes by 1.6% on average. Its competing phases and elements may have used any of our builds. Put on one zero, their energies agreed within 0.13 meV per atom in nine of ten, but about one magnetic run in fifty ended in another state."}, "notes": ["A learned potential took the relaxation's first steps, and DFT finished it. No distortion of lower symmetry was looked for, except any that an order of spins or orbitals brings, so the crystal may be unstable against one.", "The values with spin–orbit coupling rest on a further run, with no atom moved. All the others leave it out. In our tests on four compounds of Pb, formation energies lay 0.12 eV per atom below measured enthalpies on average without the coupling, and 0.03 below with it.", "The hull is built from a list of measured and predicted phases of these elements, in the same method. Most of those were relaxed by a learned potential and then loosely by DFT, which in a few left the potential's cell as it was.", "Without spin–orbit coupling, which lowers free atoms of Tl, Pb, Bi and Po, the cohesive energy is too high.", "A label such as B1 counts that element's sites, in the structure's order.", "Our list of phases has no other structure of this formula, so none was compared.", "Without spin–orbit coupling, the gap in r²SCAN of a compound of Pb, Bi or Po can be far wider than the real one, as it is in PbTe and Bi₂Te₃.", "With spin–orbit coupling a gap in r²SCAN is usually too narrow, so it needn't be nearer the real one than the gap without."], "values": {"formation_energy_eV_per_atom": -0.39, "energy_above_hull_meV_per_atom": 92, "cohesive_energy_eV_per_atom": 4.25, "band_gap_eV": 1.25, "gap_is_direct": false, "least_direct_gap_eV": 1.52, "density_g_per_cm3": 4.11, "volume_Å3_per_atom": 17.51, "magnetic_order": "none", "formation_energy_with_spin_orbit_eV_per_atom": -0.366, "band_gap_with_spin_orbit_eV": 0.89, "least_direct_gap_with_spin_orbit_eV": 1.2, "dimensions_of_bonding": 3, "is_polar": true, "nearest_neighbours_Å": {"B–S": 1.87, "Bi–S": 2.56}, "neighbours": {"Bi": "5 S (3 at 2.56 to 2.83 and 2 at 3.21 to 3.34 Å) [2 more S at 3.44 to 3.53 Å]", "B1, B2 and B3": "4 S at 1.87 to 2.03 Å", "S1": "3 B (1 at 1.95, 1 at 1.98 and 1 at 2.03 Å)", "S2 and S5": "1 B at 1.88 to 1.91 Å and 2 Bi (1 at 2.56 to 2.58 and 1 at 3.21 to 3.34 Å)", "S3": "2 B at 1.87 and 1.89 Å (109° apart)", "S4": "2 B at 1.92 and 1.94 Å (110° apart) and 1 Bi at 2.83 Å", "S6": "3 B (1 at 1.93, 1 at 1.96 and 1 at 1.98 Å)"}, "shortest_distances_of_other_pairs_Å": {"Bi–B": 3.46}, "lowest_mixture_of_other_formulas": [{"formula": "B2S3", "space_group": "Cm", "share_of_atoms": 0.75, "formation_energy_eV_per_atom": -0.5, "structure_is_from": "our own calculations"}, {"formula": "Bi2S3", "space_group": "Pnma", "share_of_atoms": 0.25, "formation_energy_eV_per_atom": -0.427, "structure_is_from": "the Materials Project"}], "energy_above_that_mixture_meV_per_atom": 92}, "structure": {"cell": {"a": 4.592, "b": 5.481, "c": 7.775, "alpha": 98.65, "beta": 92.38, "gamma": 114.33}, "sites": [["Bi", "1a", 0, 0, 0], ["B", "1a", 0.4475, 0.2428, 0.6632], ["B", "1a", 0.6951, 0.799, 0.5255], ["B", "1a", 1.0014, 0.3789, 0.3986], ["S", "1a", 0.0898, 0.0817, 0.461], ["S", "1a", 0.3509, 0.4125, 0.8664], ["S", "1a", 0.3748, 0.6493, 0.3341], ["S", "1a", 0.5479, 0.9527, 0.723], ["S", "1a", 0.7292, 0.2589, 0.1815], ["S", "1a", 0.8214, 0.5234, 0.5949]], "relaxed_in": "r²SCAN", "before_relaxation": {"source": "a calculated one from the Open Quantum Materials Database", "space_group": "P1", "cell": {"a": 4.586, "b": 5.46, "c": 7.814, "alpha": 99.62, "beta": 92.54, "gamma": 114.31}, "sites": [["Bi", "1a", 0, 0, 0], ["B", "1a", 0.4249, 0.2477, 0.6605], ["B", "1a", 0.6704, 0.8005, 0.5224], ["B", "1a", 0.9728, 0.3774, 0.3967], ["S", "1a", 0.0634, 0.0803, 0.4569], ["S", "1a", 0.3323, 0.4235, 0.8647], ["S", "1a", 0.3462, 0.6437, 0.33], ["S", "1a", 0.5281, 0.9604, 0.72], ["S", "1a", 0.7051, 0.2551, 0.176], ["S", "1a", 0.7993, 0.5279, 0.5928]]}}, "notes_on_the_results": {"notes": ["Through its 5 S, Bi shares corners with 4 Bi (Bi–S–Bi 105 to 137°) and 6 B. Through its 4 S, B1 shares corners with 3 Bi and 5 B (B–S–B 108 to 112°). Through its 4 S, B2 shares corners with 1 Bi and 6 B (B–S–B 108 to 111°). Through its 4 S, B3 shares corners with 2 Bi and 5 B (B–S–B 108 to 112°).", "The formation energy is relative to rhombohedral Bi, α-rhombohedral B and orthorhombic S₈.", "No moments survive from a start with parallel spins.", "The band gap is indirect, from a point near k = (−0.4, 0.07, 0.5) to a point near k = (0.03, 0.08, 0.35). The least direct gap lies at a point near k = (0.06, 0.07, 0.22). Here k is in the reciprocal axes of the conventional cell."]}, "run_times": {"relaxation_and_ground_state": ["The learned potential PET-MAD, first guess at the structure, which DFT may not use (10 atoms): 14 s on 4 vCPUs (AMD EPYC).", "r²SCAN single point, 2 runs (10 atoms): 9 s (40 k-points) and 13 s (60 k-points, spin-polarised) on 4 vCPUs (AMD EPYC).", "r²SCAN single point (10 atoms, 280 k-points): 10 s on 16 vCPUs (AMD EPYC).", "r²SCAN relaxation (10 atoms, 60 k-points, 7 steps): 11 s on 16 vCPUs (AMD EPYC).", "r²SCAN single point with band energies (10 atoms, 60 k-points, bands at 219 k-points): 10 s on 16 vCPUs (AMD EPYC).", "r²SCAN single point with band energies, 2 runs (10 atoms, 60 k-points): 9 s (bands at 15 k-points) and 15 s (bands at 59 k-points) on 4 vCPUs (AMD EPYC).", "r²SCAN+SOC single point with band energies, 2 runs (10 atoms, 40 k-points): 9 s (bands at 16 k-points) and 10 s (with a search for the band edges over many further k-points) on 16 vCPUs (AMD EPYC).", "Together these used 17 vCPU-minutes."]}}